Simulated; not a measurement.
{"formula": "Ba2FeO4", "space_group": "P2_1/c", "property": "band gap and magnetic moments under pressure", "method": {"name": "r²SCAN+U (U = 2.5 eV on Fe), from cells of slightly less and more volume with the shape and atoms relaxed, at 0 K", "program": "dft", "known_error": "In our tests of r²SCAN on nine mostly stiff crystals without moments, the gap's dE/d ln V was on average 1.0 eV from the measured one and its dE/dP 7 meV per GPa, though a soft crystal's error per GPa can be many times that, and those tests say nothing of a magnet's slopes."}, "notes": ["The remaining notes are on the crystal's structure and ground state.", "A real form can lie above another if it is made at high pressure or temperature. DFT can also misrank two forms, as r²SCAN puts rutile above anatase, and hcp Co above bcc.", "In our tests on oxides, the gap in r²SCAN with a U missed measured ones by 0.5 eV on average, and was about as often too wide as too narrow.", "r²SCAN+U can choose the wrong magnetic order, or give one to a crystal that really has none."], "caution": "Some of these results are doubtful; see the notes after them.", "structure": {"cell": {"a": 6.136, "b": 7.672, "c": 11.484, "beta": 118.31}, "sites": [["Ba", "4e", 0.0251, 0.0065, 0.3032], ["Ba", "4e", 0.3213, 0.6536, 0.5782], ["Fe", "4e", 0.3414, 0.2218, 0.5836], ["O", "4e", 0.1294, 0.1871, 0.1324], ["O", "4e", 0.2429, 0.1639, 0.929], ["O", "4e", 0.3114, 0.5056, 0.1016], ["O", "4e", 0.3326, 0.7433, 0.3387]], "relaxed_in": "r²SCAN+U (U = 2.5 eV on Fe)", "starting_structure": "a measured one from the Crystallography Open Database"}, "values": {"gap_slope_with_pressure_meV_per_GPa": 10.5, "gap_slope_with_log_volume_eV": -0.66, "least_direct_gap_slope_with_log_volume_eV": -0.49, "log_moment_slope_with_log_volume": 0.14, "hydrostatic_bulk_modulus_GPa": 63.4}, "ground_state": {"method": "r²SCAN+U", "program": "dft", "energy_above_hull_meV_per_atom": 34, "band_gap_eV": 1.22, "magnetic_order": "antiferromagnetic"}, "notes_on_the_results": {"notes": ["With 2% less and more volume (steps of 0.02 in ln V), and the shape and atoms relaxed, in the same magnetic order, the pressure changes by +1.30 and −1.24 GPa, which is a bulk modulus of 63.4 GPa. Each 1% of volume changes a by 0.44%, b by 0.22% and c by 0.24%, and the angles too.", "The r²SCAN+U gap changes by +13 meV when squeezed and by −14 meV when stretched, so dE/d ln V is −0.66 eV and dE/dP is 10.5 meV per GPa.", "The least direct gap changes by +11 meV when squeezed and by −8 meV when stretched, so its dE/d ln V is −0.49 eV and its dE/dP is 7.7 meV per GPa.", "The integral of the spin density's size, which is 0.60 μB per atom, changes by −0.29% when squeezed and by +0.29% when stretched, so d ln m/d ln V is 0.14.", "A slope of under 1 eV in the volume is within the method's error, so even its sign is unsure.", "The remaining notes are on the crystal's structure and ground state.", "The crystal lies 34 meV per atom above another structure of this formula, one from our own calculations in space group Cmce."]}, "run_times": {"this_property": ["r²SCAN+U relaxation in a fixed cell, 9 runs (56 atoms, 48 k-points, spin-polarised): from 1.7 min (4 steps) to 4.7 min (6 steps) on 16 vCPUs (AMD EPYC), summing to 25 min.", "r²SCAN+U single point with band energies, 3 runs (56 atoms, 48 k-points, spin-polarised): from 77 s (bands at 31 k-points) to 93 s (bands at 32 k-points) on 16 vCPUs (AMD EPYC), summing to 4.3 min.", "Together these used 7.9 vCPU-hours."]}}